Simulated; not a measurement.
{"formula": "K4LaNp3S8", "space_group": "R-3m", "property": "refractive index and optical absorption", "method": {"name": "r²SCAN+rVV10 by independent particles, moved to HSE06's gap, without excitons, local fields, phonons or spin–orbit coupling", "program": "dft", "known_error": "We have no test on magnets, and in our tests on 54 other crystals with direct gaps over 1.2 eV, it missed the refractive index measured below the gap by 3% on average."}, "notes": ["Spin–orbit coupling, which is left out, splits a partly filled f shell, and may change the gap and this spectrum markedly.", "The onsets share the error of HSE06's gap. We have no test on such magnets, and in our tests on four magnetic dioxides of actinides HSE06 missed the measured gap by 0.3 eV on average.", "The remaining notes are on the crystal's structure and ground state.", "A partly filled 5f shell has several states in r²SCAN, and a calculation can end in one that is up to 0.1 eV per atom above the lowest, with another gap and another ranking of the magnetic orders.", "The ground state's moments on neptunium are the spins alone, without the orbital moments that spin–orbit coupling brings. The real moments on neptunium, and their order, may be quite different, or they may vanish.", "r²SCAN puts the filled 5f levels of neptunium too high and the empty ones too low, so the real gap may be much wider than r²SCAN's.", "The ground state's two gaps alone don't show whether spin–orbit coupling has inverted the bands.", "With spin–orbit coupling a gap in r²SCAN+rVV10 is usually too narrow, unless the bands are inverted, so it needn't be nearer the real one than the gap without.", "r²SCAN+rVV10 can choose the wrong magnetic order, or give one to a crystal that really has none."], "caution": "Some of these results are doubtful; see the notes after them.", "values": {"refractive_index_at_long_wavelengths": 2.31, "electronic_permittivity": 5.35, "refractive_index_at_589_nm": 2.73, "refractive_index_at_589_nm_by_polarisation": {"across c": 3.0, "along c": 2.19}, "birefringence_at_long_wavelengths": 0.346, "birefringence_at_589_nm": 0.814, "abbe_number": null, "onset_of_direct_absorption_at_1_per_μm_eV": 1.8, "onset_above_band_gap_eV": 0.07, "onset_of_direct_absorption_at_10_per_μm_eV": 2.27, "direct_absorption_at_589_nm_per_μm": 6.6, "efficiency_of_an_ideal_solar_cell_0.5_μm_thick_by_direct_absorption_percent": 25.9}, "structure": {"cell": {"a": 8.361, "c": 21.747}, "sites": [["K", "3a", 0, 0, 0], ["K", "9e", 0.5, 0, 0], ["La", "3b", 0, 0, 0.5], ["Np", "9d", 0.5, 0, 0.5], ["S", "6c", 0, 0, 0.2353], ["S", "18h", 0.164, 0.836, 0.0967]], "relaxed_in": "r²SCAN+rVV10", "starting_structure": "a calculated one from the Alexandria database"}, "ground_state": {"method": "r²SCAN+rVV10", "program": "dft", "energy_above_hull_meV_per_atom": 0, "magnetic_order": "ferromagnetic", "kind_of_order_is_decided_in_this_method": false}, "notes_on_the_results": {"notes": ["Every transition is moved up by 1.07 eV, which makes the least direct gap 1.72 eV, as in HSE06. That is also its band gap. The calculated cell is nearly 4 copies of a smaller one, whose bands it folds together, so the least direct gap here may be an indirect gap of that smaller cell. The spectrum's run in the DFT code moved the transitions up by 0.87 eV, and our own script moved them from there to HSE06's direct gap, keeping their dipoles and finding the change in ε₁ by the Kramers–Kronig relation.", "The transition across r²SCAN+rVV10's least direct gap, at Γ in this cell's folded zone, is weak: its Kane energy 2|p|²/m is 0.12 eV, as a mean over polarisations (0.18 across c and 0.00 along c). Several states lie at each end, and the Kane energy is summed over those at one end. The first transition at that point whose mean Kane energy is 1 eV or more lies 1.40 eV higher.", "Some polarisation reaches 1 per μm at 1.77 eV, and at 2.32 eV all of them do, a spread of 0.54 eV. By axis, it is first reached at 1.77 eV across c and 2.32 eV along c.", "Up to 9 eV, the mean ε₂, smoothed by 0.1 eV, has peaks of 4.1 at 2.6 eV, 5.2 at 6.1 eV and 6.4 at 8.2 eV.", "Light of 589 nm lies above the direct gap, so the index there is the real part of a complex one, which we haven't tested and which can change fast with the wavelength. The mean index rises by 0.1010 from 656 to 486 nm, for an Abbe number of 17.1, which doesn't count, since the crystal absorbs at or near those wavelengths.", "The mean indices, the absorption, its onsets and the efficiency are from n and k averaged over the three principal polarisations, whose permittivities are the eigenvalues of the complex tensor. The electronic permittivity is the mean of those eigenvalues in the static limit, and so needn't be the mean index squared. At 589 nm the three polarisations have indices of 2.19, 3.00 and 3.00, and coefficients 4πk/λ of 0.12, 9.9 and 9.9 per μm. Where the polarisations differ much, a real film or powder can be far from their mean, depending on its grains' size and orientation.", "Sunlight (AM1.5G) offers 21.8 mA/cm² above the band gap of 1.72 eV, of which a film 500 nm thick on a mirror, with no reflection at its front, absorbs 19.8. With only the radiative loss of a perfect absorber with that gap, a film's efficiency would be 25.9%. That is as uncertain as the absorption near the edge.", "The shift exceeds the gap that it corrects, so the strength of the absorption near the edge is uncertain. Where that absorption is strong, the index is uncertain too, even at long wavelengths. In a magnet one shift for all transitions is crude, and those within an ion's own shell, which colour many such crystals, are missing. With Np, spin–orbit coupling could lower the edge by anything from almost nothing to about 1.2 eV, and no value from this spectrum is corrected for that. If p, d or f levels of Np form a band edge, spin–orbit coupling mixes them, which can brighten a weak or forbidden transition, though not one that parity forbids, and can shrink the spread between polarisations. r²SCAN+rVV10 misplaces the f levels of La and Np, so the transitions from or to them are unreliable.", "The HSE06 gap to which the spectrum is moved is itself unsure. Another state of the electrons lies only 0.4 meV per atom above the one that is taken, and has a gap of about 1.5 eV, so the shift hangs on a very small difference in energy.", "The remaining notes are on the crystal's structure and ground state.", "The magnetic order is undecided, since the lowest states are too close to rank with confidence.", "The gap depends on the order: in r²SCAN+rVV10 and on the same k-points, another state, with opposed spins and no net moment, has a gap that is 0.15 eV wider."]}, "run_times": {"this_property": ["HSE06 single point with band energies, 2 runs (16 atoms, 16 k-points, bands at 2 k-points, spin-polarised): 5.0 to 7.7 min each on 16 vCPUs (Intel Xeon).", "PBEsol+U single point, with its SCF unconverged (16 atoms, 9 k-points, spin-polarised): 1.8 min on 4 vCPUs (Intel Xeon).", "PBEsol+U single point, 2 runs (16 atoms, 9 k-points, spin-polarised): 23 s to 2.6 min each on 4 vCPUs (Intel Xeon).", "PBEsol+U search for the lowest filling of the orbitals (16 atoms, 9 k-points, spin-polarised, light settings): 3.7 min on 4 vCPUs (Intel Xeon).", "r²SCAN+rVV10 single point with independent-particle optics, 2 runs (16 atoms, 98 k-points, spin-polarised): 83 s (1 k-point for the optics, 73 empty bands) and 8.9 min (127 empty bands, k·p interpolation between the k-points) on 16 vCPUs (Intel Xeon).", "Together these used 6.7 vCPU-hours.", "Of these, the runs added for an absorption spectrum (methods run: r²SCAN+rVV10) used 2.7 vCPU-hours.", "A calculation may also rest on runs that weren't added for it."]}}